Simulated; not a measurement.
{"formula": "Ag2PtI5", "space_group": "Cm", "property": "relaxed structure and formation energy", "method": {"name": "r²SCAN+rVV10", "program": "our DFT code"}, "notes": ["The values with spin–orbit coupling rest on a further run, with no atom moved. All the others leave it out. In our tests on six compounds, our DFT code and VASP differed by 0.01 eV per atom on average in the coupling's effect on the formation energy.", "The hull is built from a list of measured and predicted phases of these elements, in the same method. Most of those were relaxed by a learned potential and then loosely by DFT, which in a few left the potential's cell as it was.", "In our tests the cohesive energies of 22 transition metals missed by 0.4 eV per atom on average, and a compound carries its elements' errors in proportion.", "The states at the Fermi level are averaged over about 0.1 eV.", "A label such as Ag1 counts that element's sites, in the structure's order.", "The formation energy is relative to fcc Ag, fcc Pt and solid I₂.", "Our list of phases has no other structure of this formula, so none was compared."], "caution": "Some of these results are doubtful; see the notes after them.", "structure": {"cell": {"a": 12.966, "b": 5.94, "c": 9.17, "beta": 134.7}, "sites": [["Ag", "2a", 0, 0, 0], ["Ag", "2a", 0.3822, 0, 0.2094], ["Pt", "2a", 0.5981, 0, 0.8056], ["I", "2a", 0.0969, 0, 0.7975], ["I", "2a", 0.3172, 0, 0.4569], ["I", "2a", 0.5244, 0, 0.015], ["I", "2a", 0.6774, 0, 0.6057], ["I", "2a", 0.8762, 0, 0.1654]], "relaxed_in": "r²SCAN+rVV10", "before_relaxation": {"source": "a calculated one from the Alexandria database", "space_group": "P1", "cell": {"a": 5.86, "b": 7.519, "c": 7.574, "alpha": 80.53, "beta": 67.6, "gamma": 67.1}, "sites": [["Ag", "1a", 0, 0, 0], ["Ag", "1a", 0.1185, 0.4951, 0.286], ["Pt", "1a", 0.3484, 0.9079, 0.4167], ["I", "1a", 0.0872, 0.2295, 0.6226], ["I", "1a", 0.2968, 0.6936, 0.7385], ["I", "1a", 0.4031, 0.1195, 0.0897], ["I", "1a", 0.6109, 0.582, 0.2142], ["I", "1a", 0.8579, 0.9003, 0.4054]]}}, "values": {"formation_energy_eV_per_atom": -0.198, "energy_above_hull_meV_per_atom": 27, "cohesive_energy_eV_per_atom": 2.66, "band_gap_eV": 0.0, "states_at_fermi_level_per_eV_per_atom": 0.13, "unenhanced_sommerfeld_coefficient_mJ_per_K2_per_mol_of_atoms": 0.31, "density_g_per_cm3": 6.92, "volume_Å3_per_atom": 31.37, "magnetic_order": "none", "formation_energy_with_spin_orbit_eV_per_atom": -0.179, "band_gap_with_spin_orbit_eV": 0.0, "states_at_fermi_level_with_spin_orbit_per_eV_per_atom": 0.14, "dimensions_of_bonding": 3, "is_polar": true, "nearest_neighbours_Å": {"Pt–I": 2.66, "Ag–I": 2.88}, "neighbours": {"Ag1 and Ag2": "6 I at 2.88 to 3.35 Å [AgI₆ octahedron, uneven bonds, angles 79 to 102°]", "Pt": "6 I at 2.66 to 2.97 Å", "I1": "2 Ag at 2.88 Å and 2 Pt at 2.97 Å", "I2 and I4": "1 Pt at 2.66 to 2.67 Å and 2 Ag at 2.88 to 3.20 Å", "I3": "1 Pt at 2.68 Å and 3 Ag (2 at 2.98 and 1 at 3.35 Å)", "I5": "1 Pt at 2.67 Å and 3 Ag (1 at 2.88 and 2 at 2.99 Å)"}, "shortest_distances_of_other_pairs_Å": {"Ag–Ag": 3.85}, "lowest_mixture_of_other_formulas": [{"formula": "AgI", "space_group": "P6_3mc", "share_of_atoms": 0.5, "formation_energy_eV_per_atom": -0.269, "structure_is_from": "the Materials Project"}, {"formula": "PtI3", "space_group": "C2/c", "share_of_atoms": 0.5, "formation_energy_eV_per_atom": -0.183, "structure_is_from": "the Materials Project"}], "energy_above_that_mixture_meV_per_atom": 27}, "notes_on_the_results": {"notes": ["DFT reaches this structure both by itself and after a learned potential has taken the relaxation's first steps. No distortion of lower symmetry was looked for, except any that an order of spins or orbitals brings, so the crystal may be unstable against one.", "The crystal's relaxation began in space group P1 with 8 atoms in the primitive cell, and ended within 0.03 Å of the higher symmetry of space group Cm.", "Through its 6 I, each Ag shares edges with 3 Ag and 3 Pt, and corners with 3 Ag (Ag–I–Ag 166 to 174°) and 1 Pt. Through its 6 I, Pt shares edges with 6 Ag, and corners with 2 Ag and 2 Pt (Pt–I–Pt 178°).", "No lower state came from starting with parallel or opposed spins. The first, coarse run had moments, which died in the relaxation.", "In our runs, under 1% of the halogen-rich crystals that began from a measured structure were metals without moments. So the real crystal may distort, split its valences or take moments, and have a gap, though HSE06 seldom opened one in such a metal's own structure."], "on_the_method": {"known_error": "On compounds with a large volume per atom in our tests, it missed measured formation enthalpies by 0.06 eV per atom and volumes by 1.7% on average. Its competing phases and elements may have used any of our builds. Put on one zero, their energies agreed within 0.13 meV per atom in nine of ten, but about one magnetic run in fifty ended in another state."}}, "run_times": {"relaxation_and_ground_state": ["The learned potential PET-MAD, first guess at the structure, which DFT may not use (8 atoms): 12 s on 4 vCPUs (AMD EPYC).", "Our DFT code, r²SCAN+rVV10 single point, 4 runs (8 atoms): from 27 s (80 k-points, light settings) to 41 s (36 k-points, spin-polarised) on 4 vCPUs (Intel Xeon), summing to 2.3 min.", "Our DFT code, r²SCAN+rVV10 single point, 8 runs (spin-polarised, light settings): from 10 s to 33 s (both of those: 8 atoms, 80 k-points) on 16 vCPUs, summing to 2.7 min.", "Our DFT code, r²SCAN+rVV10 relaxation, 6 runs (8 atoms): from 21 s (80 k-points, 2 steps) to 2.2 min (175 k-points, spin-polarised, 8 steps) on 16 vCPUs (Intel Xeon), summing to 7.8 min.", "Our DFT code, r²SCAN+rVV10 single point with band energies (8 atoms, 210 k-points, bands at 502 k-points): 31 s on 16 vCPUs (AMD EPYC).", "Our DFT code, r²SCAN+rVV10 single point with density of states (8 atoms, 80 k-points, 640-point k-mesh for the density of states): 35 s on 16 vCPUs (Intel Xeon).", "Our DFT code, r²SCAN+rVV10+SOC single point with density of states (8 atoms, 80 k-points, 640-point k-mesh for the density of states): 2.8 min on 16 vCPUs (Intel Xeon).", "Together these used 4.0 vCPU-hours."]}}